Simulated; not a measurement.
{"formula": "Pd6BP", "space_group": "R-3", "property": "plasma frequency and Fermi velocity", "method": {"name": "r²SCAN", "program": "The DFT code and BoltzTraP2 26.3.1", "known_error": "In our tests on 28 metals, its plasma frequencies missed the measured ones by 13% in the median and were mostly too high, most of all in the magnets Fe and FeSn, at 1.7 and 2.6 times the measured."}, "notes": ["BoltzTraP2 interpolated the bands from 7790 irreducible k-points. The sums over the Fermi surface are at 300 K, without spin–orbit coupling. The plasma frequency is Drude's, unscreened. All electrons are taken to have one mean free path λ, which isn't calculated. Correlations that make electrons heavier are left out."], "structure": {"cell": {"a": 5.312, "c": 14.143}, "sites": [["Pd", "18f", 0.0122, 0.3691, 0.4141], ["B", "3a", 0, 0, 0], ["P", "3b", 0, 0, 0.5]], "relaxed_in": "r²SCAN", "starting_structure": "a calculated one from the Alexandria database"}, "values": {"plasma_frequency_eV": 3.28, "rms_fermi_velocity_1e5_m_per_s": 3.44, "resistivity_times_mean_free_path_1e-16_ohm_m2": 18.5, "lowest_plasma_frequency_eV": 3.25, "highest_plasma_frequency_eV": 3.29, "resistivity_times_mean_free_path_along_best_axis_1e-16_ohm_m2": 17.7, "resistivity_times_mean_free_path_along_worst_axis_1e-16_ohm_m2": 20.5}, "ground_state": {"method": "r²SCAN", "program": "dft", "energy_above_hull_meV_per_atom": 34, "magnetic_order": "none"}, "notes_on_the_results": {"notes": ["The plasma frequency is 3.29 eV in the ab plane and 3.25 along c, with a root mean square of 3.28. On their own k-mesh, these sums have 0.50 states per eV and atom at the Fermi level.", "The resistivity times λ is 17.7 × 10⁻¹⁶ Ω m² in the ab plane and 20.5 along c, with a harmonic mean of 18.5."]}, "run_times": {"this_property": ["r²SCAN single point with band energies (8 atoms, 432 k-points, bands at 125 k-points): 16 s on 4 vCPUs (AMD EPYC).", "r²SCAN single point with band energies, 14 runs (8 atoms, 432 k-points): from 9 s (bands at 320 k-points) to 19 s (bands at 1,298 k-points) on 16 vCPUs (AMD EPYC), summing to 3.5 min.", "BoltzTraP2, band interpolation and Boltzmann transport, 4 runs (8 atoms, 3 bands): from 4 s (125 irreducible k-points) to 29 s (2,613 irreducible k-points) on 4 vCPUs (AMD EPYC), summing to 44 s.", "BoltzTraP2, band interpolation and Boltzmann transport (8 atoms, 3 bands, 7,790 irreducible k-points): 2.7 min on 32 vCPUs (AMD EPYC).", "Together these used 2.4 vCPU-hours."]}}